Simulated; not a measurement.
{"formula": "Ba2CuAu3Ga4", "space_group": "P-4m2", "property": "relaxed structure and formation energy", "method": {"name": "r²SCAN", "program": "our DFT code", "known_error": "On alloys and other crystals with few anions or none in our tests, it missed measured formation enthalpies by 0.05 eV per atom and volumes by 1.5% on average. Its competing phases and elements may have used any of our builds. Put on one zero, their energies agreed within 0.13 meV per atom in nine of ten, but about one magnetic run in fifty ended in another state."}, "notes": ["A learned potential took the relaxation's first steps, and DFT finished it. No distortion of lower symmetry was looked for, except any that an order of spins or orbitals brings, so the crystal may be unstable against one.", "The values with spin–orbit coupling rest on a further run, with no atom moved. All the others leave it out. In our tests on six compounds, our DFT code and VASP differed by 0.01 eV per atom on average in the coupling's effect on the formation energy.", "The hull is built from a list of measured and predicted phases of these elements, in the same method. Most of those were relaxed by a learned potential and then loosely by DFT, which in a few left the potential's cell as it was.", "In our tests the cohesive energies of 22 transition metals missed by 0.4 eV per atom on average, and a compound carries its elements' errors in proportion.", "The states at the Fermi level are averaged over about 0.1 eV.", "A label such as Au1 counts that element's sites, in the structure's order.", "The formation energy is relative to bcc Ba, fcc Cu, fcc Au and α-Ga.", "Our list of phases has no other structure of this formula, so none was compared."], "structure": {"cell": {"a": 4.643, "c": 10.337}, "sites": [["Ba", "2g", 0, 0.5, 0.2486], ["Cu", "1a", 0, 0, 0], ["Au", "1b", 0.5, 0.5, 0], ["Au", "2g", 0, 0.5, 0.6283], ["Ga", "1c", 0.5, 0.5, 0.5], ["Ga", "1d", 0, 0, 0.5], ["Ga", "2g", 0, 0.5, 0.8886]], "relaxed_in": "r²SCAN", "before_relaxation": {"source": "a calculated one from the Alexandria database", "space_group": "P-4m2", "cell": {"a": 4.66, "c": 10.64}, "sites": [["Ba", "2g", 0, 0.5, 0.2487], ["Cu", "1a", 0, 0, 0], ["Au", "1b", 0.5, 0.5, 0], ["Au", "2g", 0, 0.5, 0.6299], ["Ga", "1c", 0.5, 0.5, 0.5], ["Ga", "1d", 0, 0, 0.5], ["Ga", "2g", 0, 0.5, 0.8851]]}}, "values": {"formation_energy_eV_per_atom": -0.535, "energy_above_hull_meV_per_atom": 43, "cohesive_energy_eV_per_atom": 3.49, "band_gap_eV": 0.0, "states_at_fermi_level_per_eV_per_atom": 0.54, "unenhanced_sommerfeld_coefficient_mJ_per_K2_per_mol_of_atoms": 1.27, "density_g_per_cm3": 9.0, "volume_Å3_per_atom": 22.28, "magnetic_order": "none", "formation_energy_with_spin_orbit_eV_per_atom": -0.551, "band_gap_with_spin_orbit_eV": 0.0, "states_at_fermi_level_with_spin_orbit_per_eV_per_atom": 0.52, "dimensions_of_bonding": 3, "is_polar": false, "nearest_neighbours_Å": {"Au–Ga": 2.59, "Cu–Ga": 2.59, "Ba–Cu": 3.46}, "neighbours": {"Ba": "2 Cu at 3.46 Å, 6 Au (2 at 3.46 and 4 at 3.52 Å) and 9 Ga (4 at 3.49, 4 at 3.58 and 1 at 3.72 Å)", "Cu": "4 Ga at 2.59 Å, 4 Au at 3.28 Å and 4 Ba at 3.46 Å", "Au1": "4 Ga at 2.59 Å, 4 Cu at 3.28 Å and 4 Ba at 3.46 Å", "Au2": "5 Ga (4 at 2.67 and 1 at 2.69 Å) and 4 Ba at 3.52 Å", "Ga1 and Ga2": "4 Au at 2.67 Å, 4 Ga at 3.28 Å and 4 Ba at 3.49 Å", "Ga3": "2 Cu at 2.59 Å, 3 Au (2 at 2.59 and 1 at 2.69 Å) and 5 Ba (4 at 3.58 and 1 at 3.72 Å)"}, "lowest_mixture_of_other_formulas": [{"formula": "BaAuGa3", "space_group": "Cmcm", "share_of_atoms": 0.5, "formation_energy_eV_per_atom": -0.594, "structure_is_by_analogy": true}, {"formula": "BaAu2", "space_group": "P6/mmm", "share_of_atoms": 0.2, "formation_energy_eV_per_atom": -0.816, "structure_is_from": "the Materials Project"}, {"formula": "BaAu2Ga2", "space_group": "P4/nmm", "share_of_atoms": 0.167, "formation_energy_eV_per_atom": -0.625, "structure_is_by_analogy": true}, {"formula": "Cu3Ga", "space_group": "P6_3/mmc", "share_of_atoms": 0.133, "formation_energy_eV_per_atom": -0.105, "structure_is_from": "the Materials Project"}], "energy_above_that_mixture_meV_per_atom": 43}, "notes_on_the_results": {"notes": ["No lower state came from starting with parallel spins."]}, "run_times": {"relaxation_and_ground_state": ["The learned potential PET-MAD, first guess at the structure, which DFT may not use (10 atoms): 10 s on 4 vCPUs (Intel Xeon).", "Our DFT code, r²SCAN single point, 5 runs (10 atoms): from 15 s (144 k-points, light settings) to 36 s (75 k-points, spin-polarised) on 4 vCPUs (AMD EPYC), summing to 2.3 min.", "Our DFT code, r²SCAN relaxation (10 atoms, 192 k-points, 5 steps): 15 s on 16 vCPUs (AMD EPYC).", "Our DFT code, r²SCAN single point with band energies (10 atoms, 196 k-points, bands at 121 k-points): 20 s on 16 vCPUs (AMD EPYC).", "Our DFT code, r²SCAN single point with density of states (10 atoms, 147 k-points, 1,176-point k-mesh for the density of states): 24 s on 16 vCPUs (Intel Xeon).", "Our DFT code, r²SCAN+SOC single point with density of states (10 atoms, 147 k-points, 1,176-point k-mesh for the density of states): 52 s on 16 vCPUs (AMD EPYC).", "Together these used 40 vCPU-minutes."]}}